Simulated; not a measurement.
{"formula": "K3Na3MnCl8", "space_group": "R-3m", "property": "refractive index and optical absorption", "method": {"name": "r²SCAN+U+rVV10 by independent particles, moved to HSE06's gap, without excitons, local fields, phonons or spin–orbit coupling", "program": "dft", "known_error": "We have no test on magnets, and in our tests on 54 other crystals with direct gaps over 1.2 eV, it missed the refractive index measured below the gap by 3% on average."}, "notes": ["In a magnet one shift for all transitions is crude, and those within an ion's own shell, which colour many such crystals, are missing.", "The onsets share the error of HSE06's gap. We have no test on such salts of divalent manganese, and in our tests on ten ionic halides without moments, to which it gave 4 to 6 eV, HSE06 was 1.1 to 2.6 eV narrower than the measured band gap.", "The remaining notes are on the crystal's structure and ground state.", "In our tests on five chlorides and bromides, the gap in r²SCAN with a U was up to 1.5 eV too narrow.", "r²SCAN+U+rVV10 can choose the wrong magnetic order, or give one to a crystal that really has none."], "caution": "The crystal's structure or ground state is in some doubt; see the notes after the results.", "structure": {"cell": {"a": 8.059, "c": 21.233}, "sites": [["K", "9d", 0.5, 0, 0.5], ["Na", "9e", 0.5, 0, 0], ["Mn", "3a", 0, 0, 0], ["Cl", "6c", 0, 0, 0.2602], ["Cl", "18h", 0.1532, 0.8468, 0.0678]], "relaxed_in": "r²SCAN+U+rVV10 (U = 1.7 eV on Mn)", "starting_structure": "a calculated one from the Alexandria database"}, "values": {"refractive_index_at_long_wavelengths": 1.59, "electronic_permittivity": 2.52, "refractive_index_at_589_nm": 1.61, "refractive_index_at_589_nm_by_polarisation": {"across c": 1.6, "along c": 1.61}, "birefringence_at_long_wavelengths": 0.005, "birefringence_at_589_nm": 0.005, "abbe_number": 47, "onset_of_direct_absorption_at_1_per_μm_eV": 6.37, "onset_above_band_gap_eV": 1.09, "onset_of_direct_absorption_at_10_per_μm_eV": 6.83, "direct_absorption_at_589_nm_per_μm": 0, "efficiency_of_an_ideal_solar_cell_0.5_μm_thick_by_direct_absorption_percent": 0.0}, "ground_state": {"method": "r²SCAN+U+rVV10", "program": "dft", "energy_above_hull_meV_per_atom": 34, "magnetic_order": "ferromagnetic", "kind_of_order_is_decided_in_this_method": false}, "notes_on_the_results": {"notes": ["Every transition is moved up by 0.79 eV, which makes the least direct gap 5.29 eV, as in HSE06. That is also its band gap, to within 0.02 eV.", "The transition across r²SCAN+U+rVV10's least direct gap, at Γ, is forbidden or nearly so: its Kane energy 2|p|²/m is under 0.01 eV. The first transition at that point whose mean Kane energy is 1 eV or more lies 1.06 eV higher.", "Direct absorption that is under 1 per μm, but can still matter in a thick piece, begins at the least direct gap of 5.29 eV.", "Some polarisation reaches 1 per μm at 6.36 eV, and at 6.45 eV all of them do, a spread of 0.09 eV. By axis, it is first reached at 6.36 eV across c and 6.45 eV along c.", "Up to 12 eV, the mean ε₂, smoothed by 0.1 eV, has peaks of 1.6 at 7.3 eV and 3.3 at 9.7 eV.", "The remaining notes are on the crystal's structure and ground state.", "The magnetic order is undecided, since the lowest states are too close to rank with confidence. The spins lie 8.1 Å or more apart and hardly couple, so they would be paramagnetic at all but the lowest temperatures.", "The gap depends on the order: in r²SCAN+U+rVV10 and on the same k-points, another state, with opposed spins and no net moment, has a gap that is 0.14 eV wider."]}, "run_times": {"this_property": ["HSE06 single point with band energies (15 atoms, 16 k-points, bands at 2 k-points, spin-polarised): 28 s on 16 vCPUs (Intel Xeon).", "r²SCAN+U+rVV10 single point with independent-particle optics (15 atoms, 128 k-points, 142 bands, k·p interpolation between the k-points, spin-polarised): 51 s on 16 vCPUs (Intel Xeon).", "r²SCAN+U+rVV10 single point with independent-particle optics (15 atoms, 128 k-points, 1 k-point for the optics, 41 empty bands, spin-polarised): 32 s on 16 vCPUs (Intel Xeon).", "Together these used 30 vCPU-minutes."]}}